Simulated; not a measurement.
{"formula": "La6ZnGe2S14", "space_group": "P3", "property": "Seebeck coefficient against doping and temperature", "of": {"carriers": "electrons"}, "method": {"name": "Boltzmann equation at a constant relaxation time, on HSE06's bands with spin–orbit coupling, as our own script fitted them to its levels and r²SCAN's", "program": "The DFT code and BoltzTraP2 26.3.1", "known_error": "In our only tests with gaps over 1 eV in r²SCAN, on three oxides and TiCoSb, whose gaps reach 2.2 eV, it fell short of all 14 measured coefficients, typically by a third. Our checks add no k-points between the lines that a note describes, so a value can occasionally be off by several times what they show, above all where many bands cross near an edge, as in a supercell."}, "notes": ["Each mass is that of one parabolic band with as many electrons and the same conductivity or Seebeck coefficient.", "The values without an axis are for grains of all orientations side by side.", "While one sign of carrier conducts, the coefficient depends on how the relaxation time changes with energy, and not on its length. The second set of values has scattering in proportion to the density of states, which in doped crystals missed measurements by more, nearly always falling short, and sometimes had the wrong sign.", "The highest power factor is sought among the dopings of 10¹⁷ to 10²¹ per cm³ that give the coefficient the carriers' own sign, and leave the Fermi level within 0.5 eV of the gap.", "Doping only moves the Fermi level in the static crystal's bands, which is crude at 10²¹ per cm³. Phonon drag and polarons are left out, and whether the crystal can be so doped or so heated isn't calculated.", "The remaining notes are on the crystal's structure and ground state.", "The gap in r²SCAN is typically 20 to 30% too narrow, by our tests."], "structure": {"cell": {"a": 10.365, "c": 5.853}, "sites": [["La", "3d", 0.125, 0.3547, 0], ["La", "3d", 0.357, 0.2301, 0.4952], ["Zn", "1a", 0, 0, 0.7433], ["Ge", "1b", "1/3", "2/3", 0.4188], ["Ge", "1c", "2/3", "1/3", 0.91], ["S", "1b", "1/3", "2/3", 0.7905], ["S", "1c", "2/3", "1/3", 0.2827], ["S", "3d", 0.0868, 0.2418, 0.5277], ["S", "3d", 0.1082, 0.5868, 0.2696], ["S", "3d", 0.2442, 0.159, 1.0015], ["S", "3d", 0.522, 0.1077, 0.7632]], "relaxed_in": "r²SCAN", "starting_structure": "a guess, made by putting other elements into another crystal's structure, and relaxing or resizing it with learned potentials"}, "values": {"net_doping_per_cm3": [1e+18, 1e+19, 1e+20, 1e+21], "seebeck_coefficient_microvolt_per_K": {"300 K": [-526, -330, -147, -36], "600 K": [-605, -407, -213, -64], "900 K": [-653, -455, -259, -92]}, "seebeck_coefficient_with_scattering_by_density_of_states_microvolt_per_K": {"300 K": [-478, -283, -116, 29], "600 K": [-570, -373, -184, 0], "900 K": [-614, -416, -220, -29]}, "seebeck_coefficient_by_axis_microvolt_per_K": {"a": {"300 K": [-517, -321, -137, -25], "600 K": [-594, -396, -203, -54], "900 K": [-642, -444, -249, -85]}, "c": {"300 K": [-536, -339, -156, -43], "600 K": [-615, -417, -222, -71], "900 K": [-662, -464, -268, -96]}}, "conductivity_over_relaxation_time_1e18_per_ohm_m_s": {"300 K": [0.033, 0.33, 3.1, 21], "600 K": [0.029, 0.28, 2.7, 19], "900 K": [0.024, 0.24, 2.3, 17]}, "conductivity_over_relaxation_time_by_axis_1e18_per_ohm_m_s": {"a": {"300 K": [0.026, 0.26, 2.3, 13], "600 K": [0.021, 0.2, 1.9, 12], "900 K": [0.016, 0.16, 1.6, 10]}, "c": {"300 K": [0.048, 0.48, 4.7, 37], "600 K": [0.045, 0.45, 4.4, 34], "900 K": [0.039, 0.39, 3.8, 29]}}, "fermi_level_above_the_conduction_band_bottom_eV": {"300 K": [-0.09, -0.03, 0.04, 0.27], "600 K": [-0.25, -0.12, 0.01, 0.24], "900 K": [-0.42, -0.24, -0.05, 0.21]}, "conductivity_mass_in_electron_masses": {"300 K": [0.85, 0.86, 0.91, 1.4], "600 K": [0.99, 0.99, 1.0, 1.5], "900 K": [1.2, 1.2, 1.2, 1.7]}, "seebeck_mass_in_electron_masses": {"300 K": [1.3, 1.3, 1.3, 1.2], "600 K": [1.2, 1.2, 1.2, 1.1], "900 K": [1.1, 1.1, 1.1, 1.1]}, "highest_power_factor_over_relaxation_time_1e10_W_per_m_K2_s": {"300 K": 6.7, "600 K": 13, "900 K": 19}, "doping_at_that_power_factor_per_cm3": {"300 K": 9e+19, "600 K": 2e+20, "900 K": 3e+20}, "seebeck_coefficient_at_that_power_factor_microvolt_per_K": {"300 K": -155, "600 K": -167, "900 K": -170}, "gap_of_these_bands_eV": 2.81}, "ground_state": {"method": "r²SCAN", "program": "dft", "energy_above_hull_meV_per_atom": 0, "magnetic_order": "none"}, "notes_on_the_results": {"notes": ["The bands are r²SCAN's, corrected by a fit to HSE06's own levels at 33 k-points. Near the edges the fit misses a point that is left out of it by about 4 meV, on average.", "The bands have a gap of 2.81 eV, against a gap of 2.32 eV in r²SCAN with spin–orbit coupling. HSE06 places f bands only roughly, so these results would be unreliable if the narrow f bands of La lay near a band edge, which this calculation doesn't tell.", "Within 0.3 eV of their bottom, the conduction bands have minima at K (2 valleys) and at a point near k = (0, 0, 0.33) (2 valleys, 0.28 eV higher). Here k is in the reciprocal axes of the conventional cell. Valleys with a barrier of under 15 meV between them count as one. Where two bands cross, the interpolation can make the crossing look like a valley.", "The sums count the calculated bands' states within 1.2 eV of the band edges, with BoltzTraP2's limit on the Fermi function's argument (fd._FD_XMAX) set to 60. For the second set, our script finds the mean squared velocity at each energy in bins of 0.005 meV, on up to eight randomly shifted k-meshes.", "BoltzTraP2 interpolated the bands from 442 k-points that symmetry leaves distinct, and misses further points near the edges by about 2 meV. The crystal's lattice planes lie up to 9.0 Å apart, so each k-point near a band edge was put on a line of 16 across the zone, at right angles to those planes. As a check, the sums were repeated with lines of half as many, with other random shifts. That changes the given tables of Seebeck coefficients and conductivities by 2% or less, with a coefficient's size taken as at least 86 μV/K and at most 500."]}, "run_times": {"this_property": ["r²SCAN+SOC single point with band energies, 6 runs (23 atoms, 24 k-points): from 39 s (bands at 3 k-points) to 2.2 min (bands at 43 k-points) on 16 vCPUs (Intel Xeon), summing to 9.5 min.", "Gaussian-process model of a hybrid's correction to the bands, 3 runs: 1 to 2 s each on 4 vCPUs (AMD EPYC), summing to 4 s.", "HSE06+SOC single point with band energies, 4 runs (23 atoms, 9 k-points, light settings): from 6.8 min (bands at 6 k-points) to 11 min (bands at 9 k-points) on 32 vCPUs (Intel Xeon), summing to 35 min.", "r²SCAN+SOC single point with band energies, 6 runs (23 atoms, 24 k-points): from 2.7 min (bands at 60 k-points) to 6.6 min (bands at 61 k-points) on 16 vCPUs (Intel Xeon), summing to 27 min.", "BoltzTraP2, band interpolation and Boltzmann transport, 2 runs (23 atoms, 34 bands): 17 s (442 irreducible k-points) and 24 s (206 irreducible k-points) on 4 vCPUs (AMD EPYC).", "BoltzTraP2, band interpolation and search for valleys (23 atoms, 34 bands, 83 irreducible k-points): 2 s on 4 vCPUs (AMD EPYC).", "Together these used 28 vCPU-hours."]}}